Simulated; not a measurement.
{"formula": "Ge2ON2", "space_group": "Cc", "property": "band gap", "method": {"name": "HSE06, without phonons or spin–orbit coupling, but for the values that name the coupling", "program": "dft", "known_error": "In our tests on crystals other than halides to which it gave 4 to 6 eV, HSE06 missed 14 measured band gaps by 0.4 eV on average, nearly always too narrow, and 28 edges of absorption by as much, either way."}, "notes": ["Coordinates of k are in the reciprocal axes of the conventional cell."], "caution": "The crystal's structure or ground state is in some doubt; see the notes after the results.", "structure": {"cell": {"a": 5.35, "b": 9.717, "c": 5.313, "beta": 108.59}, "sites": [["Ge", "4a", 0, 0.0834, 0], ["Ge", "4a", 0.009, 0.2428, 0.5045], ["O", "4a", 0.1577, 0.3762, 0.379], ["N", "4a", 0.0721, 0.0784, 0.3601], ["N", "4a", 0.1512, 0.2243, 0.8689]], "relaxed_in": "r²SCAN", "starting_structure": "a calculated one from the Alexandria database"}, "values": {"band_gap_eV": 4.07, "gap_type": "indirect", "valence_top_at": "zone-boundary point k = (0.5, 0.5, 0)", "conduction_bottom_at": "Γ", "least_direct_gap_eV": 4.29, "least_direct_gap_at": "Γ", "band_gap_with_spin_orbit_eV": 4.07}, "ground_state": {"method": "r²SCAN", "program": "dft", "energy_above_hull_meV_per_atom": 73, "band_gap_eV": 3.02, "magnetic_order": "none"}, "notes_on_the_results": {"notes": ["Spin–orbit coupling doesn't change the gap in r²SCAN on this structure, and so is taken not to change HSE06's.", "The remaining notes are on the crystal's structure and ground state.", "Another structure of this formula, a measured one (COD 1001224) in space group Cmc2_1, lies 69 meV per atom below the crystal."]}, "run_times": {"this_property": ["HSE06 single point with band energies (10 atoms, 36 k-points, bands at 3 k-points): 8 s on 16 vCPUs (AMD EPYC).", "r²SCAN+SOC single point with band energies (10 atoms, 80 k-points, with a search for the band edges over many further k-points): 29 s on 16 vCPUs (Intel Xeon).", "Together these used 9.9 vCPU-minutes.", "Of these, the runs added for a study of the band edges with spin–orbit coupling (methods run: r²SCAN+SOC) used 7.7 vCPU-minutes.", "A calculation may also rest on runs that weren't added for it."]}}